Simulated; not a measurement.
{"formula": "Ca2Ni4As3P", "space_group": "P-4m2", "property": "orbital make-up of the electronic states", "method": {"name": "r²SCAN, with Löwdin's projections of the states", "program": "our DFT code", "known_error": "In our tests on 61 crystals, our DFT code and VASP agreed within 0.05 eV on a centre and 1 point on a share nine times in ten, but another choice of orbitals often changes a share by 10 to 60% of itself, and typically moves a centre by 0.1 eV, or by 0.3 for an early metal's d and 0.7 for a metal's p."}, "notes": ["Our DFT code projects the states on free atoms' orbitals, made orthogonal by Löwdin's method, and our own script averages over energy, so counts and shares are approximate.", "A shell's centre is the mean energy of the middle 80% of its filled states, over all its element's atoms, and its marks are the means around their 10% and 90% points. Its count includes its share of the bonds, so a formally empty shell has one too.", "Energies are from the Fermi level, and states are counted down to −12 eV, or −17 for As 4s, As 4p and P 3p. A shell may have gaps between its marks, so its centre is a mean and needn't be a level. Weight in a distant band can pull a mark far out, and the centre too.", "Densities of states are of both spins, and are converged to about 5%, except beside narrow peaks and in dips. Those at the Fermi level are averaged over about 0.1 eV, so beside a steep edge they take in its tail.", "The rest of the states lies in shells that aren't named, such as most elements' outer s, or in no orbital, as between the atoms. Most metals' empty p shells aren't projected on, so their neighbours' counts and shares take in part of that weight.", "The empty d shell of Ca is projected on for the shares, and not for the counts.", "The d shell of Ca is wide enough to take in part of the neighbours' states, so its weight at the Fermi level can be too high."], "values": {"filled_shells": {"Ni 3d": {"electrons_per_atom": 8.9, "centre_eV": -2.14, "lower_mark_eV": -4.1, "upper_mark_eV": -0.8}, "As 4s": {"electrons_per_atom": 1.7, "centre_eV": -11.79, "lower_mark_eV": -13.1, "upper_mark_eV": -7.1}, "As 4p": {"electrons_per_atom": 4.1, "centre_eV": -4.08, "lower_mark_eV": -6.1, "upper_mark_eV": -1.0}, "P 3p": {"electrons_per_atom": 3.9, "centre_eV": -4.31, "lower_mark_eV": -7.4, "upper_mark_eV": -1.0}}, "states_at_the_fermi_level_per_eV_per_atom": 0.6, "mean_states_per_eV_per_atom_in_ranges_from_the_fermi_level": {"−1.5 to 0 eV": 0.83, "−0.3 to 0 eV": 0.68, "0 to 0.3 eV": 0.42, "0 to 1.5 eV": 0.34}, "shares_at_the_fermi_level_percent": {"Ni 3d": 52, "As 4p": 22, "Ca 3d": 9, "P 3p": 6, "As 4s": 3, "the rest": 8}, "states_at_the_fermi_level_per_eV_per_atom_of_its_element": {"Ca 3d": 0.28, "Ni 3d": 0.77, "As 4s": 0.056, "As 4p": 0.44, "P 3p": 0.33}}, "structure": {"cell": {"a": 4.08, "c": 9.451}, "sites": [["Ca", "2g", 0, 0.5, 0.2533], ["Ni", "1a", 0, 0, 0], ["Ni", "1b", 0.5, 0.5, 0], ["Ni", "2g", 0, 0.5, 0.6148], ["As", "1c", 0.5, 0.5, 0.5], ["As", "2g", 0, 0.5, 0.8662], ["P", "1d", 0, 0, 0.5]], "relaxed_in": "r²SCAN", "starting_structure": "a calculated one from the Alexandria database"}, "ground_state": {"method": "r²SCAN", "program": "our DFT code", "energy_above_hull_meV_per_atom": 38, "magnetic_order": "none"}, "notes_on_the_results": {"notes": ["Within 1.5 eV of the Fermi level the density of states, per eV and atom and averaged over about 0.1 eV, is highest (1.87) at the lower end of that range. Within 1.5 eV of the Fermi level it is lowest (0.21) at the upper end of that range."]}, "run_times": {"this_property": ["Our DFT code, r²SCAN single point with density of states, 2 runs (10 atoms, 324 k-points, 1,792-point k-mesh for the density of states): 29 to 34 s each on 16 vCPUs (AMD EPYC).", "Of these, the runs added for the analysis of the shells (methods run: r²SCAN) used 7.7 vCPU-minutes.", "Of these, the runs added for the analysis of the Fermi level (methods run: r²SCAN) used 9.1 vCPU-minutes.", "A calculation may also rest on runs that weren't added for it."]}}